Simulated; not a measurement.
{"formula": "KNdS2", "space_group": "R-3m", "property": "point defect", "of": {"defect": "F on S's site"}, "method": {"name": "HSE06 supercell at one k-point, with the atoms held where r²SCAN+rVV10 left them after a search in PBEsol, and corrected for its size", "program": "VASP 6.6.1, with our DFT code for the band gap and the permittivities, and pydefect 0.10.1 for the correction"}, "notes": ["Charges from +1 to −1 were calculated, in a supercell of 48 atoms whose images lie 11.3 Å apart. There, at one mean-value k-point, away from Γ, VASP relaxed ten defect structures with PBEsol, and then, with r²SCAN+rVV10, the best at each charge that the defect held. A relaxation stops, often at its first step in the second functional, once it is predicted to gain under 4 meV more in the first or 8 meV in the second, and that gain is counted. One that runs out of steps may have up to 50 meV left. The size correction (after Kumagai and Oba) uses a static permittivity of 7.2 to 14.5 by axis.", "Only the nearest neighbours are listed, so longer bonds may be left out.", "The remaining notes are on the crystal's structure and ground state.", "Nd is calculated as trivalent, with its 4f electrons held in the core, so their moment and levels are left out. Its PAW file is pslibrary's, regenerated with an added f projector that was set by agreement with VASP.", "The gap in r²SCAN+rVV10 is usually too narrow, but the 4f levels that are left out, above all Pr's and Tb's, can really lie inside a wide gap, and make the real one narrower still."], "caution": "Some of these results are doubtful; see the notes after them.", "structure": {"cell": {"a": 4.17, "c": 21.857}, "sites": [["K", "3a", 0, 0, 0], ["Nd", "3b", 0, 0, 0.5], ["S", "6c", 0, 0, 0.237]], "relaxed_in": "r²SCAN+rVV10", "starting_structure": "a measured one from the Crystallography Open Database"}, "values": {"host_band_gap_eV": 3.13, "stable_charges": [1, 0], "transition_levels": [{"charges": "+1/0", "above_valence_band_eV": 3.07, "below_conduction_band_eV": 0.06, "kind": "shallow donor"}]}, "ground_state": {"method": "r²SCAN+rVV10", "program": "our DFT code", "energy_above_hull_meV_per_atom": 0, "magnetic_order_without_4f_moments": "none"}, "notes_on_the_results": {"notes": ["VASP then ran HSE06 on two of the defect's structures and on the perfect cell, with the atoms held. Those are the states that were stable in r²SCAN or might become so, and the hybrid hasn't tested any other charge. The valence-band top is the perfect cell's highest level, moved by r²SCAN's step from its k-point to the true top, and the gap of 3.1 eV is HSE06's by our DFT code. The 4f electrons of Nd are held in the core, so any band edge, level or trapping that they would bring is left out.", "As the Fermi level rises through the gap, the defect's charge goes from +1 to 0. (+1/0) is shallow: no deeper state of its electron was found, and a hydrogen-like model with a calculated band mass of 0.55 free-electron masses binds it by roughly 0.057 eV. No negative state was found to be stable in the gap.", "Counting from the valence-band top, the study from r²SCAN+rVV10's energies, in the same gap, has (+1/0) shallow, about 0.057 eV from the conduction-band bottom by a hydrogen-like model.", "At a charge of +1, it has 3 Nd at 2.55 to 2.59 Å, where S had 3 Nd at 2.86 Å and 3 K at 3.20 Å (of which 3 K are now 3.78 to 3.81 Å away), and lies 0.7 Å off the site.", "In HSE06 some of the charge is in a band at a charge of 0, so that state is left out.", "At a charge of −1 the extra electrons spread widely from each of the search's usual starting structures that settled in PBEsol, whose conduction band lies too low. So four distorted starting structures were relaxed again at a k-point where that band lies 0.34 eV higher. None gave a settled structure with those electrons localised in the gap. A DX centre isn't ruled out.", "These further numbers aren't settled. A state at a charge of 0 isn't counted, since some of the charge is in a band. If it is counted, then by HSE06's own states, at +1 and 0, (+1/0) lies 0.06 eV below the conduction-band bottom. The energy of so spread an electron depends on the cell. At its one k-point, the perfect crystal's lowest empty level lies 0.12 eV above the conduction-band bottom, and the electron gains up to 0.10 eV by exchange with itself.", "A shallow level's depth isn't the hybrid's own, since the model takes its mass and permittivity from the study in r²SCAN. HSE06 often makes so wide a gap too narrow, by a few tenths of an eV or, in the widest, by over 2 eV, so levels may lie further from one edge or both than is given, and one just inside the true gap may be missed.", "The remaining notes are on the crystal's structure and ground state.", "Learned potentials relaxed some other structures of this formula and put them higher, and DFT didn't calculate them, so one may still be lower."], "on_the_method": {"known_error": "Twenty donors' levels were 0.13 eV from measured ones on average, but the eight deeper than 0.1 eV were 0.3 off and the worst 1.2."}}, "run_times": {"this_property": ["Our DFT code, r²SCAN single point, 2 runs (4 atoms): 9 s (108 k-points) and 13 s (392 k-points) on 4 vCPUs (Intel Xeon).", "Our DFT code, r²SCAN single point with band energies, 3 runs (4 atoms): from 6 s (108 k-points, bands at 8 k-points) to 12 s (196 k-points, bands at 4 k-points) on 4 vCPUs (Intel Xeon), summing to 28 s.", "Our DFT code, HSE06 single point (4 atoms, 108 k-points): 22 s on 16 vCPUs (Intel Xeon).", "Our DFT code, r²SCAN DFPT Γ-point phonons, permittivity and Born charges with their ground state (4 atoms, 108 k-points, 144-point k-mesh for the field's response in a reduced basis, 400-point k-mesh for the sum of the electric susceptibility): 4.4 min on 4 vCPUs (Intel Xeon).", "pydefect, finite-size charge corrections, 10 runs: 2 to 3 s each on 4 vCPUs, summing to 23 s.", "Its runs, timed or not, include those on the perfect crystal, and the semilocal search for the defect's structures."]}}